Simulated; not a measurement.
{"formula": "VFeRuIr", "space_group": "Pmmm", "property": "plasma frequency and Fermi velocity", "method": {"name": "r²SCAN", "program": "The DFT code and BoltzTraP2 26.3.1", "known_error": "In our tests on 28 metals, its plasma frequencies missed the measured ones by 13% in the median and were mostly too high, most of all in the magnets Fe and FeSn, at 1.7 and 2.6 times the measured."}, "notes": ["BoltzTraP2 interpolated the bands from 5833 irreducible k-points. The sums over the Fermi surface are at 300 K, without spin–orbit coupling. The plasma frequency is Drude's, unscreened. All electrons are taken to have one mean free path λ, which isn't calculated. Correlations that make electrons heavier are left out.", "These are the figures of the magnetic order that is given, and can change much with that order.", "The remaining notes are on the crystal's structure and ground state.", "r²SCAN puts the magnetic metals Cr, Fe and Co too low in energy beside many of their compounds, so one that has been made can seem unstable, most of all where that element is among its competing phases.", "r²SCAN can give a metal moments that are too large, or that the real one lacks, and can choose the wrong order."], "structure": {"cell": {"a": 3.422, "b": 3.894, "c": 3.962}, "sites": [["V", "1a", 0, 0, 0], ["Fe", "1g", 0, 0.5, 0.5], ["Ru", "1f", 0.5, 0.5, 0], ["Ir", "1d", 0.5, 0, 0.5]], "relaxed_in": "r²SCAN", "starting_structure": "a calculated one from the Alexandria database"}, "values": {"plasma_frequency_eV": 4.45, "rms_fermi_velocity_1e5_m_per_s": 4.01, "resistivity_times_mean_free_path_1e-16_ohm_m2": 10.8, "lowest_plasma_frequency_eV": 3.97, "highest_plasma_frequency_eV": 4.99, "resistivity_times_mean_free_path_along_best_axis_1e-16_ohm_m2": 8.54, "resistivity_times_mean_free_path_along_worst_axis_1e-16_ohm_m2": 14.1}, "ground_state": {"method": "r²SCAN", "program": "dft", "energy_above_hull_meV_per_atom": 67, "magnetic_order": "antiferromagnetic"}, "notes_on_the_results": {"notes": ["The plasma frequency is 4.99 eV along c, 4.32 along b and 3.97 along a, with a root mean square of 4.45. On their own k-mesh, these sums have 0.62 states per eV and atom at the Fermi level.", "The resistivity times λ is 8.54 × 10⁻¹⁶ Ω m² along c, 11.1 along b and 14.1 along a, with a harmonic mean of 10.8."]}, "run_times": {"this_property": ["r²SCAN single point with band energies, 22 runs (8 atoms, 900 k-points, spin-polarised): from 17 s (bands at 583 k-points) to 28 s (bands at 320 k-points) on 16 vCPUs (AMD EPYC), summing to 8.5 min.", "BoltzTraP2, band interpolation and Boltzmann transport, 4 runs (8 atoms): from 7 s (16 bands, 124 irreducible k-points) to 35 s (18 bands, 2,126 irreducible k-points) on 4 vCPUs (AMD EPYC), summing to 61 s.", "BoltzTraP2, band interpolation and Boltzmann transport (8 atoms, 18 bands, 5,833 irreducible k-points): 2.2 min on 32 vCPUs (AMD EPYC).", "Together these used 3.5 vCPU-hours."]}}